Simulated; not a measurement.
{"formula": "BiOI", "space_group": "P4/nmm", "property": "infrared spectrum", "method": {"name": "r²SCAN+rVV10, from the harmonic vibrations at Γ and the Born charges, with the response to a field in r²SCAN", "program": "dft", "known_error": "In our tests of r²SCAN on 200 measured infrared and Raman lines of 41 crystals, half of the frequencies were within 1.6% and nine in ten within 7%, soft ones worst, but no intensity was compared with a measurement."}, "notes": ["By symmetry, the optical modes are 2A1g + B1g + 3Eg, seen in Raman spectra alone; and 2A2u + 2Eu, seen in infrared spectra alone.", "Only a few kinds of bond are examined in naming a mode's motion, so it may also stretch others.", "The lines are at their harmonic, transverse frequencies. Stability away from Γ wasn't calculated. Intensities are areas, averaged over directions and for a mole of the formula as it's written. A relative one has the largest as 100, and is null where symmetry forbids the line. Brackets give the direction of the field that is absorbed. Only the main shares of the kinetic energy are given.", "The values leave out spin–orbit coupling.", "The remaining notes are on the crystal's structure and ground state.", "The gap in r²SCAN+rVV10 is typically 20 to 30% too narrow, by our tests.", "With spin–orbit coupling a gap in r²SCAN+rVV10 is usually too narrow, so it needn't be nearer the real one than the gap without."], "structure": {"origin_choice": 2, "cell": {"a": 3.99, "c": 9.239}, "sites": [["Bi", "2c", 0.25, 0.25, 0.1319], ["O", "2a", 0.75, 0.25, 0], ["I", "2c", 0.25, 0.25, 0.6689]], "relaxed_in": "r²SCAN+rVV10", "starting_structure": "a measured one from the Crystallography Open Database"}, "values": {"infrared_active_lines": 4, "strongest_line_cm-1": 246, "its_intensity_km_per_mol": 1866, "total_intensity_km_per_mol": 2630, "highest_polar_longitudinal_frequency_cm-1": 497, "lines": [{"frequency_cm-1": 46, "symmetry": "Eu (⊥ c)", "relative_intensity": 20, "raman_active": false, "kinetic_energy": "I 61%, Bi 38%"}, {"frequency_cm-1": 59, "symmetry": "Eg", "relative_intensity": null, "raman_active": true, "kinetic_energy": "I 63%, Bi 37%"}, {"frequency_cm-1": 65, "symmetry": "Eg", "relative_intensity": null, "raman_active": true, "kinetic_energy": "Bi 63%, I 37%"}, {"frequency_cm-1": 90, "symmetry": "A1g", "relative_intensity": null, "raman_active": true, "kinetic_energy": "I 93%"}, {"frequency_cm-1": 96, "symmetry": "A2u (∥ c)", "relative_intensity": 1, "raman_active": false, "kinetic_energy": "I 64%, Bi 35%"}, {"frequency_cm-1": 155, "symmetry": "A1g", "relative_intensity": null, "raman_active": true, "kinetic_energy": "Bi 93%"}, {"frequency_cm-1": 246, "symmetry": "Eu (⊥ c)", "relative_intensity": 100, "raman_active": false, "kinetic_energy": "O 95%", "motion": "stretches Bi–O"}, {"frequency_cm-1": 366, "symmetry": "B1g", "relative_intensity": null, "raman_active": true, "kinetic_energy": "O 100%", "motion": "stretches Bi–O"}, {"frequency_cm-1": 402, "symmetry": "Eg", "relative_intensity": null, "raman_active": true, "kinetic_energy": "O 100%", "motion": "stretches Bi–O"}, {"frequency_cm-1": 448, "symmetry": "A2u (∥ c)", "relative_intensity": 20, "raman_active": false, "kinetic_energy": "O 95%", "motion": "stretches Bi–O"}]}, "ground_state": {"method": "r²SCAN+rVV10", "program": "dft", "energy_above_hull_meV_per_atom": 0, "magnetic_order": "none"}, "notes_on_the_results": {"notes": ["The Born charges, as means over directions and each element's atoms, are 5.11 for Bi, −3.36 for O and −1.75 for I. A line's dipole needn't follow from the mean Born charges, since their principal values run from 3.33 to 6.00 for Bi, from −3.88 to −2.33 for O and from −2.12 to −1.00 for I."]}, "run_times": {"this_property": ["r²SCAN+rVV10 finite-difference Γ-point phonons with their ground state (6 atoms, 100 k-points): 25 s on 16 vCPUs (Intel Xeon).", "r²SCAN DFPT permittivity and Born charges with their ground state (6 atoms, 100 k-points, further k-points of its own for the field's response): 31 s on 4 vCPUs (AMD EPYC).", "Together these used 8.7 vCPU-minutes."]}}